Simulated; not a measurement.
{"formula": "MnCoAl2", "space_group": "P4/mmm", "property": "vacancy", "of": {"defect": "Co vacancy", "charge": 0}, "method": {"name": "r²SCAN supercell, relaxed in a fixed cell", "program": "dft", "known_error": "In 25 pure metals the vacancy's energy was 0.3 eV from the measured one on average and up to 1.1 eV off; no alloy or metallic compound was checked, and of magnetic compounds only two oxides, whose O vacancies were 0.3 and 0.9 eV too high."}, "notes": ["The remaining notes are on the crystal's structure and ground state.", "r²SCAN puts the magnetic metals Cr, Fe and Co too low in energy beside many of their compounds, so one that has been made can seem unstable, most of all where that element is among its competing phases.", "r²SCAN can give a metal moments that are too large, or that the real one lacks, and can choose the wrong order."], "caution": "The crystal's structure or ground state is in some doubt; see the notes after the results.", "values": {"formation_energy_with_its_atom_put_in_its_element_eV": null, "element_as": null, "change_of_net_moment_muB": null}, "structure": {"cell": {"a": 2.801, "c": 6.32}, "sites": [["Mn", "1a", 0, 0, 0], ["Co", "1b", 0, 0, 0.5], ["Al", "2h", 0.5, 0.5, 0.2737]], "relaxed_in": "r²SCAN", "starting_structure": "a calculated one from the Materials Project"}, "ground_state": {"method": "r²SCAN", "program": "dft", "energy_above_hull_meV_per_atom": 20, "magnetic_order": "ferrimagnetic"}, "notes_on_the_results": {"notes": ["Its energy isn't settled. It changes the moments of atoms over 5.1 Å away by up to 0.4 μB, so the supercell has left the crystal's magnetic state. In a supercell of 64 atoms that repeats every 10.1 Å, the calculation gave 1.07 eV for the vacancy, against ferromagnetic fcc Co (space group Fm-3m, lower in r²SCAN than its usual form). The cell's net moment changed by +1.13 μB. A lone vacancy's energy in this crystal may be very different, so nothing here counts as a value. A learned potential (PET-OMat) gave DFT its first guess.", "The remaining notes are on the crystal's structure and ground state.", "Learned potentials relaxed some other structures of this formula and put them higher, and DFT didn't calculate them, so one may still be lower."]}, "run_times": {"this_property": ["The learned potential PET-OMat, relaxations of a supercell with a vacancy (63 atoms, 1 defect position): 35 s on 16 vCPUs (AMD EPYC).", "r²SCAN relaxation in a fixed cell, 2 runs (3×3×3 k-mesh, spin-polarised): 4.2 min (64 atoms, 3 steps) and 4.3 min (63 atoms, 4 steps) on 16 vCPUs (Intel Xeon).", "r²SCAN single point, 2 runs (4 atoms, spin-polarised): 14 s (432 k-points) and 53 s (3,072 k-points) on 4 vCPUs (Intel Xeon).", "r²SCAN single point, 2 runs (63 atoms, spin-polarised): 1.7 min (3×3×3 k-mesh) and 12 min (192 k-points) on 16 vCPUs.", "Together these used 6.2 vCPU-hours.", "Its runs, timed or not, include those on the perfect crystal, but not any shared ones behind its element's energy."]}}